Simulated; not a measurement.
{"formula": "ScHfZnIn", "space_group": "P4mm", "property": "optical response and colour of a metal", "method": {"name": "r²SCAN", "program": "dft", "known_error": "In our tests on 21 metals, its reflectance near 633 nm missed the measured one by 4 percentage points in the median, but by 19 to 28 in copper, TiN and AuAl₂, and in an earlier test by 38 in VN."}, "notes": ["The spectrum is that of independent particles, without local fields or spin–orbit coupling. The free electrons' damping isn't calculated, but taken as 0.1 eV. The transitions between bands are smeared by 0.1 eV, and their lifetimes, which would smooth peaks and dips, are left out.", "A reflectance is a flat surface's at normal incidence, and the colour is that of its mirror reflection in daylight. They and ε are means over polarisations. The film is free-standing and has that mean ε, and the sunlight is AM1.5G. The sphere is far smaller than the wavelength, and a value for a range is a mean over photon energy.", "These are the figures of the magnetic order that is given, and can change much with that order. The plasma energy and colour can be far off if the moments are false.", "The lowest plasmon is taken as the first energy at which ε₁ rises through zero with an ε₂ under 2, or under 5 if that zero is sharp. The strongest peak of energy loss can lie far higher. Over 8 eV ε₁ often grazes zero, so the plasmon can be many eV wide, and another zero could have counted. Its energy hasn't been tested against measurement."], "caution": "The crystal's structure or ground state is in some doubt; see the notes after the results.", "values": {"unscreened_plasma_energy_of_free_electrons_eV": 3.03, "least_unscreened_plasma_energy_over_polarisations_eV": 2.36, "polarisation_of_plasmon_and_onset": "across c", "lowest_plasmon_eV": 13.85, "interband_onset_eV": null, "reflectance_percent": {"450 nm": 49, "550 nm": 50, "633 nm": 52, "650 nm": 53}, "permittivity_at_633_nm": {"ε1": 0.17, "ε2": 18}, "interband_ε2": {"0.5 eV": 61, "0.75 eV": 56, "1 eV": 37, "1.25 eV": 28, "1.5 eV": 24, "2 eV": 18, "3 eV": 14, "5 eV": 9.8}, "colour_CIELAB": {"L*": 76, "a*": 0, "b*": 2, "C*": 2}, "sunlight_absorbed_by_an_opaque_piece_percent": 44, "daylight_through_a_10_nm_film_percent": 26, "width_of_hyperbolic_range_eV": 0.0, "absorption_of_a_small_sphere_in_water_um2_per_um3": {"400 to 700 nm": 16, "700 to 1350 nm": 5.5}, "mean_interband_ε2_from_800_to_2500_nm": 40}, "structure": {"cell": {"a": 3.163, "c": 7.942}, "sites": [["Sc", "1a", 0, 0, 0], ["Hf", "1a", 0, 0, 0.4574], ["Zn", "1b", 0.5, 0.5, 0.233], ["In", "1b", 0.5, 0.5, 0.7294]], "relaxed_in": "r²SCAN", "starting_structure": "a calculated one from the Alexandria database"}, "ground_state": {"method": "r²SCAN", "program": "dft", "energy_above_hull_meV_per_atom": 65, "magnetic_order": "ferromagnetic", "kind_of_order_is_decided_in_this_method": false}, "notes_on_the_results": {"notes": ["The free electrons' plasma energy is 3.03 eV (3.3 across c and 2.4 along c). The plasmon is given for light polarised across c, where the crystal conducts best. That polarisation's ε₁ first rises through zero at 0.41 eV, but with an ε₂ of 65 that is too damped to count as a plasmon. The lowest zero that is sharp, or has little loss, is the plasmon at 13.85 eV.", "Up to 8 eV, the mean ε₂ of the transitions between bands has local peaks of 61 at 0.6 eV and 10 at 5.2 eV. For light polarised across c, the ε₂ of the transitions between bands is already over 1 at 0.3 eV, the lowest energy that is looked at, so no onset is given. A clear window, in which it stays under 1 just above the plasmon, is looked for only where the plasmon lies under 5 eV.", "At 633 nm, by axis, ε is 0.61 + 18i across c and −0.72 + 20i along c. Depending on the polarisation, it reflects 51% across c and 54% along c, a contrast of 3 points.", "The absorption of a small sphere of it in water has no strong, clear peak between 0.5 and 5 eV, but rises to 47 μm² per μm³ by 5 eV. The sphere's plasmon needs ε₁ near −3.5 and a small ε₂.", "From 1.73 eV to 2.89 eV, ε₁ is negative for one polarisation and positive for another, and that is the widest of several such stretches. But to count as hyperbolic it has to be larger in size than ε₂ in both, and no such range is 0.05 eV wide. Within that stretch it comes nearest at 2.56 eV, where ε is 2.8 + 17i across c and −2.4 + 12i along c.", "The remaining notes are on the crystal's structure and ground state.", "The magnetic order is undecided, since the lowest states are too close to rank with confidence. DFT often gives a metal weak moments that the real one lacks, so this one's may not be real."]}, "run_times": {"this_property": ["r²SCAN single point with independent-particle optics (4 atoms, 2,700 k-points, 1,350-point k-mesh for the optics, 66 bands, k·p interpolation between the k-points, spin-polarised): 2.5 min on 4 vCPUs (Intel Xeon)."]}}